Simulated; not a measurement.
{"series": "Hf adatoms at a close-packed step of metals' fcc (100) faces", "what_changes": "the substrate's metal", "about": "These values are gathered from the members' own records, and the series may have further members that aren't given here. A pair of members is compared in the methods that have both. The methods disagree on it if two put it in opposite orders, each by more than any stated margin, and it's otherwise too close to tell if one is within that margin. Signs are counted likewise. A percentage is null where the mean size is within the margin. Agreement between methods doesn't show that they're right.", "quantities": [{"quantity": "adsorption energy at the step's foot, in eV", "methods_and_checks": ["Plane-wave PAW in the DFT code. Sites and paths were searched on a learned potential that was corrected to each member's first method, and were converged in every semilocal one, while any hybrid's values are single points. The steps lie only four to six rows apart, and wider terraces weren't tried. That, the slab's thinness and its k-mesh can each move a small value by a large part of itself. An adsorption energy is from the clean slab and the free atom, and is negative where the atom binds. Against 26 measured adsorption energies of metal atoms, nearly all on metals, r²SCAN+rVV10's median error is 26% (0.53 eV; always guessing the measured median gives 15%), and it binds too strongly in 21. That misses our mark of 10%."], "members": [{"member": "Al(100)", "note": "Its own record lists a doubt, and the adatom is only metastable on the surface.", "r²SCAN+rVV10": -5.254, "PBEsol": -5.665, "RPBE": -4.644}, {"member": "fcc Co(100)", "note": "Its own record lists a doubt, and the adatom is only metastable on the surface.", "RPBE": -6.308, "r²SCAN+rVV10": -6.891}, {"member": "Ni(100)", "note": "Its own record lists a doubt, and the adatom is only metastable on the surface.", "RPBE": -6.88, "r²SCAN+rVV10": -7.631}, {"member": "Cu(100)", "note": "Its own record lists a doubt, and the adatom is only metastable on the surface.", "r²SCAN+rVV10": -5.648, "PBEsol": -6.107, "RPBE": -4.677}, {"member": "Rh(100)", "note": "Its own record lists a doubt.", "PBEsol": -9.43, "r²SCAN+rVV10": -9.136, "RPBE": -7.97}, {"member": "Pd(100)", "note": "Its own record lists a doubt, and the adatom is only metastable on the surface.", "PBEsol": -9.602, "r²SCAN+rVV10": -9.157, "RPBE": -8.069}, {"member": "Ag(100)", "note": "Its own record lists a doubt, and the adatom is only metastable on the surface.", "r²SCAN+rVV10": -4.2, "PBEsol": -4.917, "RPBE": -3.351}, {"member": "Ir(100)", "r²SCAN+rVV10": -9.739, "PBEsol": -9.883, "RPBE": -8.463}, {"member": "Pt(100)", "note": "Its own record lists a doubt, and the adatom is only metastable on the surface.", "r²SCAN+rVV10": -10.116, "PBEsol": -10.237, "RPBE": -8.822}, {"member": "Au(100)", "note": "Its own record lists a doubt, and the adatom is only metastable on the surface.", "r²SCAN+rVV10": -6.489, "PBEsol": -6.948}], "agreement": {"margin": 0.02, "all methods": {"on_each_member's_sign": {"agree": 10, "disagree": 0}, "on_each_pair's_order": {"agree": 43, "disagree": 0}}, "RPBE against r²SCAN+rVV10": {"on_each_member's_sign": {"agree": 9, "disagree": 0}, "on_each_pair's_order": {"agree": 36, "disagree": 0}, "mean_difference": 0.954, "mean_absolute_difference_as_percent_of_the_mean_size": 12.7, "mean_absolute_difference_in_changes_between_members_as_percent_of_their_mean_size": 12.7}, "PBEsol against r²SCAN+rVV10": {"on_each_member's_sign": {"agree": 8, "disagree": 0}, "on_each_pair's_order": {"agree": 28, "disagree": 0}, "mean_difference": -0.381, "mean_absolute_difference_as_percent_of_the_mean_size": 5.1, "mean_absolute_difference_in_changes_between_members_as_percent_of_their_mean_size": 8.1}}}, {"quantity": "barrier for hopping along the step's foot, in eV", "methods_and_checks": ["Plane-wave PAW in the DFT code. Sites and paths were searched on a learned potential that was corrected to each member's first method, and were converged in every semilocal one, while any hybrid's values are single points. The steps lie only four to six rows apart, and wider terraces weren't tried. That, the slab's thinness and its k-mesh can each move a small value by a large part of itself. A barrier for hopping is the highest saddle on the lowest route that was found from the adatom's lowest site to a copy of it, less that site's energy. Against 5 measured barriers along steps, r²SCAN+rVV10's median error is 35% (0.27 eV), and against 10 measured Ehrlich–Schwoebel barriers it is 0.15 eV (120% of their mean size), with 0.68 eV the worst. PBEsol's are 39% and 136%, and RPBE's 30% and 98%. Always guessing the median measured value would err by 18% and 0.05 eV (44%), so both miss our marks. It was noticed afterwards that one measured descent probably counts from a trap at the step's brink. Counted so, r²SCAN+rVV10's median error falls to 0.10 eV (85%), which still misses. Real steps have kinks, at which descent can be easier."], "members": [{"member": "fcc Co(100)", "note": "Its own record lists a doubt, and the adatom is only metastable on the surface.", "RPBE": 0.202, "r²SCAN+rVV10": 0.171}, {"member": "Ni(100)", "note": "Its own record lists a doubt, and the adatom is only metastable on the surface.", "RPBE": 0.346, "r²SCAN+rVV10": 0.347}, {"member": "Cu(100)", "note": "Its own record lists a doubt, and the adatom is only metastable on the surface.", "r²SCAN+rVV10": 0.347, "PBEsol": 0.351, "RPBE": 0.327}, {"member": "Rh(100)", "note": "Its own record lists a doubt.", "PBEsol": 0.636, "r²SCAN+rVV10": 0.658, "RPBE": 0.598}, {"member": "Pd(100)", "note": "Its own record lists a doubt, and the adatom is only metastable on the surface.", "PBEsol": 0.76, "r²SCAN+rVV10": 0.767, "RPBE": 0.705}, {"member": "Ir(100)", "r²SCAN+rVV10": 0.752, "PBEsol": 0.732, "RPBE": 0.69}, {"member": "Pt(100)", "note": "Its own record lists a doubt, and the adatom is only metastable on the surface.", "r²SCAN+rVV10": 0.884, "PBEsol": 0.885, "RPBE": 0.809}], "agreement": {"margin": 0.02, "r²SCAN+rVV10 against RPBE": {"on_each_member's_sign": {"agree": 7, "disagree": 0}, "on_each_pair's_order": {"agree": 19, "disagree": 0, "too_close_to_tell": 2}, "mean_difference": 0.0356, "mean_absolute_difference_as_percent_of_the_mean_size": 8.5, "mean_absolute_difference_in_changes_between_members_as_percent_of_their_mean_size": 16.5}, "PBEsol against RPBE": {"on_each_member's_sign": {"agree": 5, "disagree": 0}, "on_each_pair's_order": {"agree": 9, "disagree": 0, "too_close_to_tell": 1}, "mean_difference": 0.047, "mean_absolute_difference_as_percent_of_the_mean_size": 7.5, "mean_absolute_difference_in_changes_between_members_as_percent_of_their_mean_size": 11.3}}}, {"quantity": "Ehrlich–Schwoebel barrier, by a hop, in eV", "methods_and_checks": ["Plane-wave PAW in the DFT code. Sites and paths were searched on a learned potential that was corrected to each member's first method, and were converged in every semilocal one, while any hybrid's values are single points. The steps lie only four to six rows apart, and wider terraces weren't tried. That, the slab's thinness and its k-mesh can each move a small value by a large part of itself. An Ehrlich–Schwoebel barrier is the descent's saddle less that of the terrace's hop. Against 5 measured barriers along steps, r²SCAN+rVV10's median error is 35% (0.27 eV), and against 10 measured Ehrlich–Schwoebel barriers it is 0.15 eV (120% of their mean size), with 0.68 eV the worst. PBEsol's are 39% and 136%, and RPBE's 30% and 98%. Always guessing the median measured value would err by 18% and 0.05 eV (44%), so both miss our marks. It was noticed afterwards that one measured descent probably counts from a trap at the step's brink. Counted so, r²SCAN+rVV10's median error falls to 0.10 eV (85%), which still misses. Real steps have kinks, at which descent can be easier."], "members": [{"member": "fcc Co(100)", "note": "Its own record lists a doubt, and the adatom is only metastable on the surface.", "RPBE": 0.808, "r²SCAN+rVV10": 0.67}, {"member": "Ni(100)", "note": "Its own record lists a doubt, and the adatom is only metastable on the surface.", "RPBE": 0.887, "r²SCAN+rVV10": 1.198}, {"member": "Cu(100)", "note": "Its own record lists a doubt, and the adatom is only metastable on the surface.", "r²SCAN+rVV10": 1.019, "PBEsol": 1.05}, {"member": "Rh(100)", "note": "Its own record lists a doubt.", "PBEsol": 0.947, "r²SCAN+rVV10": 1.011, "RPBE": 0.834}, {"member": "Pd(100)", "note": "Its own record lists a doubt, and the adatom is only metastable on the surface.", "PBEsol": 0.824, "r²SCAN+rVV10": 0.926, "RPBE": 0.778}, {"member": "Ir(100)"}, {"member": "Pt(100)", "note": "Its own record lists a doubt, and the adatom is only metastable on the surface.", "PBEsol": 0.664, "RPBE": 0.574}]}, {"quantity": "Ehrlich–Schwoebel barrier, by exchange, in eV", "methods_and_checks": ["Plane-wave PAW in the DFT code. Sites and paths were searched on a learned potential that was corrected to each member's first method, and were converged in every semilocal one, while any hybrid's values are single points. The steps lie only four to six rows apart, and wider terraces weren't tried. That, the slab's thinness and its k-mesh can each move a small value by a large part of itself. An Ehrlich–Schwoebel barrier is the descent's saddle less that of the terrace's hop. Against 5 measured barriers along steps, r²SCAN+rVV10's median error is 35% (0.27 eV), and against 10 measured Ehrlich–Schwoebel barriers it is 0.15 eV (120% of their mean size), with 0.68 eV the worst. PBEsol's are 39% and 136%, and RPBE's 30% and 98%. Always guessing the median measured value would err by 18% and 0.05 eV (44%), so both miss our marks. It was noticed afterwards that one measured descent probably counts from a trap at the step's brink. Counted so, r²SCAN+rVV10's median error falls to 0.10 eV (85%), which still misses. Real steps have kinks, at which descent can be easier."], "members": [{"member": "fcc Co(100)", "note": "Its own record lists a doubt, and the adatom is only metastable on the surface.", "RPBE": 0.173, "r²SCAN+rVV10": 0.251}, {"member": "Ni(100)", "note": "Its own record lists a doubt, and the adatom is only metastable on the surface.", "RPBE": 0.01, "r²SCAN+rVV10": 0.32}, {"member": "Cu(100)", "note": "Its own record lists a doubt, and the adatom is only metastable on the surface.", "r²SCAN+rVV10": -0.091, "PBEsol": -0.115}, {"member": "Rh(100)", "note": "Its own record lists a doubt.", "PBEsol": 0.239, "r²SCAN+rVV10": 0.171, "RPBE": 0.106}, {"member": "Pd(100)", "note": "Its own record lists a doubt, and the adatom is only metastable on the surface.", "PBEsol": -1.007, "r²SCAN+rVV10": -1.083, "RPBE": -1.097}, {"member": "Ir(100)"}, {"member": "Pt(100)", "note": "Its own record lists a doubt, and the adatom is only metastable on the surface.", "PBEsol": -0.712, "RPBE": -0.827}]}, {"quantity": "energy at the step's foot, from the terrace, in eV", "methods_and_checks": ["Plane-wave PAW in the DFT code. Sites and paths were searched on a learned potential that was corrected to each member's first method, and were converged in every semilocal one, while any hybrid's values are single points. The steps lie only four to six rows apart, and wider terraces weren't tried. That, the slab's thinness and its k-mesh can each move a small value by a large part of itself. It is negative where the step's foot binds the adatom more strongly than the terrace does. It wasn't checked against measurements."], "members": [{"member": "fcc Co(100)", "note": "Its own record lists a doubt, and the adatom is only metastable on the surface.", "RPBE": -0.552, "r²SCAN+rVV10": -0.97}, {"member": "Ni(100)", "note": "Its own record lists a doubt, and the adatom is only metastable on the surface.", "RPBE": -0.614, "r²SCAN+rVV10": -0.623}, {"member": "Cu(100)", "note": "Its own record lists a doubt, and the adatom is only metastable on the surface.", "r²SCAN+rVV10": -0.905, "PBEsol": -0.852, "RPBE": -0.742}, {"member": "Rh(100)", "note": "Its own record lists a doubt.", "PBEsol": -0.536, "r²SCAN+rVV10": -0.54, "RPBE": -0.451}, {"member": "Pd(100)", "note": "Its own record lists a doubt, and the adatom is only metastable on the surface.", "PBEsol": -0.686, "r²SCAN+rVV10": -0.657, "RPBE": -0.582}, {"member": "Ag(100)", "note": "Its own record lists a doubt, and the adatom is only metastable on the surface.", "r²SCAN+rVV10": -0.634, "PBEsol": -0.69}, {"member": "Ir(100)", "r²SCAN+rVV10": -0.46, "PBEsol": -0.444, "RPBE": -0.358}, {"member": "Pt(100)", "note": "Its own record lists a doubt, and the adatom is only metastable on the surface."}]}]}